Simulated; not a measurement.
{"formula": "BaCuAl2", "space_group": "Cmcm", "property": "phonon-limited electrical resistivity", "method": {"name": "Harmonic phonons and their coupling to the electrons by linear response in r²SCAN, without spin–orbit coupling, and then the Boltzmann equation, whose result our own script scales to the converged plasma energy", "program": "dft", "known_error": "In our tests it gave 0.35 to 1.6 times the measured resistivities of 37 compounds, and typically 0.85 times."}, "notes": ["The mesh of phonons stands for a supercell 11 Å wide. The electrons' smearing of 0.4 eV, with which the phonons were calculated, can hide a weak charge-density wave. For the sums over the Fermi surface, the phonons and their coupling were interpolated onto a much denser mesh.", "The resistivity that is given without an axis is the inverse of the conductivity's mean over directions, the mean free path is a mean too, and the plasma energy a root mean square.", "The mean free path isn't scaled to the converged plasma energy, and its convergence with the mesh for the Fermi surface wasn't checked. With an eighth of the points on the mesh for the Fermi surface, the resistivity comes out within 1%, and the wire's differs by under 1%. The full mesh's density of states is within 3% of the converged one. The phonons' own mesh wasn't refined. At q = (0, 0, 0.5), q = (0, 1, 0), q = (0.5, 0.5, 0) and q = (0.5, 0.5, 0.5) in the reciprocal axes of the cell that is given, where a distortion would double the primitive cell, the phonons are merely interpolated, so an instability there could be missed.", "In our tests on 20 superconductors, λ in r²SCAN was typically 1.5 times the value inferred from experiment."], "structure": {"cell": {"a": 4.172, "b": 12.51, "c": 7.293}, "sites": [["Ba", "4c", 0, 0.0388, 0.25], ["Cu", "4c", 0, 0.765, 0.25], ["Al", "8f", 0, 0.3101, 0.0666]], "relaxed_in": "r²SCAN", "starting_structure": "a calculated one from the Alexandria database"}, "values": {"resistivity_300K_microohm_cm": 27, "resistivity_by_axis_300K_microohm_cm": {"a": 23, "b": 52, "c": 21}, "resistivity_rise_300K_percent_per_K": 0.36, "resistivity_77K_microohm_cm": 4.5, "resistivity_of_8nm_wire_along_best_of_three_axes_300K_microohm_cm": 36, "current_weighted_mean_free_path_300K_nm": 7.2, "drude_lifetime_300K_fs": 10, "electronic_thermal_conductivity_by_wiedemann_franz_300K_W_per_m_K": 27, "plasma_energy_eV": 4.2, "plasma_energy_by_axis_eV": {"a": 4.5, "b": 3.3, "c": 4.6}, "root_mean_square_fermi_speed_1e6_m_per_s": 0.58, "states_of_both_spins_at_fermi_level_per_eV_per_atom": 0.47, "electron_phonon_coupling_lambda": 0.43, "transport_electron_phonon_coupling": 0.42, "phonon_energy_below_which_half_of_the_transport_coupling_lies_meV": 17, "phonon_energy_below_which_half_of_the_resistivity_at_77K_lies_meV": 10}, "ground_state": {"method": "r²SCAN", "program": "dft", "energy_above_hull_meV_per_atom": 0, "magnetic_order": "none"}, "notes_on_the_results": {"notes": ["In μΩ cm, the resistivity is 1207 times the transport coupling, λ_tr, over the square of the plasma energy in eV, times 0.95 for how fully 300 K excites the phonons, and times 0.98 for the rest: the current favours the states that scatter least, and the bands change within kT of the Fermi level. The rise with temperature and the value at 77 K are by Ziman's formula, which at 77 K lay 10 to 80% above the full Boltzmann equation in our tests.", "The wire is a square one along c, the best of three directions at right angles, whose walls scatter every electron diffusely. Wires in other directions may differ: in our two tests on cubic metals, they gave up to 7% more in NiAl, and about twice as much in ReO₃."]}, "run_times": {"this_property": ["r²SCAN single point, 2 runs (8 atoms): 9 s (48 k-points) and 29 s (480 k-points) on 4 vCPUs (Intel Xeon).", "r²SCAN relaxation (8 atoms, 225 k-points, 5 steps): 9 s on 16 vCPUs (Intel Xeon).", "r²SCAN DFPT electron–phonon coupling with its ground state, Boltzmann resistivity and Eliashberg equations (8 atoms, 162 k-points, 6-point q-mesh, 3,072-point fine k- and q-mesh): 36 min on 60 vCPUs (Intel Xeon).", "Together these used 36 vCPU-hours."]}}